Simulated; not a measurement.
{"formula": "ZnO", "space_group": "P6_3mc", "property": "relaxed structure and formation energy", "method": {"name": "r²SCAN", "program": "dft", "known_error": "On oxides and halides in our tests, it missed measured formation enthalpies by 0.07 eV per atom and volumes by 1% on average. Its competing phases and elements may have used any of our builds. Put on one zero, their energies agreed within 0.13 meV per atom in nine of ten, but about one magnetic run in fifty ended in another state."}, "notes": ["A learned potential took the relaxation's first steps, and DFT finished it. No distortion of lower symmetry was looked for, except any that an order of spins or orbitals brings, so the crystal may be unstable against one.", "The hull is built from a list of measured and predicted phases of these elements, in the same method. Most of those were relaxed by a learned potential and then loosely by DFT, which in a few left the potential's cell as it was.", "A label such as Zn1 counts that element's sites, in the structure's order.", "A crystal with this formula and space group has been made, but this one began from another, predicted structure, and needn't have the same arrangement of atoms.", "The formation energy is relative to hcp Zn and O₂ molecules.", "The gap of an oxide of Zn, Cd, In or tetravalent Sn in r²SCAN is often half the real one."], "structure": {"cell": {"a": 3.224, "c": 15.732}, "sites": [["Zn", "2a", 0, 0, 0], ["Zn", "2b", "1/3", "2/3", 0.1665], ["Zn", "2b", "1/3", "2/3", 0.8333], ["O", "2a", 0, 0, 0.1252], ["O", "2b", "1/3", "2/3", 0.292], ["O", "2b", "1/3", "2/3", 0.9588]], "relaxed_in": "r²SCAN", "before_relaxation": {"source": "a calculated one from the Open Quantum Materials Database", "space_group": "P6_3mc", "cell": {"a": 3.248, "c": 15.874}, "sites": [["Zn", "2a", 0, 0, 0], ["Zn", "2b", "1/3", "2/3", 0.1666], ["Zn", "2b", "1/3", "2/3", 0.8333], ["O", "2a", 0, 0, 0.1249], ["O", "2b", "1/3", "2/3", 0.2917], ["O", "2b", "1/3", "2/3", 0.9585]]}}, "values": {"formation_energy_eV_per_atom": -1.63, "energy_above_hull_meV_per_atom": 6, "cohesive_energy_eV_per_atom": 3.79, "band_gap_eV": 1.16, "gap_is_direct": true, "least_direct_gap_eV": 1.16, "density_g_per_cm3": 5.73, "volume_Å3_per_atom": 11.8, "magnetic_order": "none", "dimensions_of_bonding": 3, "is_polar": true, "nearest_neighbours_Å": {"Zn–O": 1.97}, "neighbours": {"Zn1": "4 O at 1.97 Å [ZnO₄ tetrahedron]", "Zn2": "4 O at 1.97 Å [ZnO₄ tetrahedron]", "Zn3": "4 O at 1.97 Å [ZnO₄ tetrahedron]", "O1": "4 Zn at 1.97 Å", "O2": "4 Zn at 1.97 Å", "O3": "4 Zn at 1.97 Å"}, "shortest_distances_of_other_pairs_Å": {"Zn–Zn": 3.21}, "lowest_mixture_of_other_formulas": [{"formula": "ZnO2", "space_group": "Pa-3", "share_of_atoms": 0.75, "formation_energy_eV_per_atom": -0.887, "structure_is_from": "the Materials Project"}, {"formula": "Zn", "share_of_atoms": 0.25}], "energy_above_that_mixture_meV_per_atom": -965}, "measured": ["Measured on ZnO (phase not stated): band gap 3.37 eV (bulk literature value).", "Measured on ZnO (wurtzite, P63mc): band gap 3.2 eV.", "Measured on ZnO (wurtzite, P63mc): band gap 3.4 eV (300 K).", "Measured on ZnO (adamantine, P63mc): band gap 3.3 eV (300 K).", "Measured on ZnO (wurtzite, P63mc): cohesive energy 3.76 eV per atom.", "Measured on ZnO (hexagonal, P63mc): cohesive energy 724 kJ/mol (atomization energy at 0 K).", "Measured on ZnO (hexagonal (6mm), P63mc): density 5.68 g/cm³ (single crystal).", "Measured on ZnO (zincite, P63mc): density 5.606 g/cm³.", "Measured on ZnO (zincite, P63mc): density 5.6 g/cm³.", "Measured on ZnO (zincite, P63mc): formation enthalpy -348.3 kJ/mol (298 K).", "Measured on ZnO (hexagonal, P63mc): formation enthalpy -348 kJ/mol (293 K).", "Measured on ZnO (wurtzite, P63mc): formation enthalpy -83.2 kcal/mol."], "notes_on_the_results": {"notes": ["Through its 4 O, each Zn shares corners with 12 Zn (Zn–O–Zn 109 to 110°).", "The crystal lies 6 meV per atom above another structure of this formula, a measured one (COD 2300450) in space group P6_3mc too but with its atoms arranged differently. That structure has a formation energy of −1.636 eV per atom and 11.8 Å³ per atom, and is listed with 4 atoms in its primitive cell. On its own mesh of k-points, that structure's gap is 1.2 eV in r²SCAN.", "No moments survive from a start with parallel spins.", "The band gap is direct, at Γ."]}, "run_times": {"relaxation_and_ground_state": ["The learned potential PET-MAD, first guess at the structure, which DFT may not use (12 atoms): 11 s on 4 vCPUs (AMD EPYC).", "r²SCAN single point, 2 runs (12 atoms): 10 s (432 k-points) and 14 s (98 k-points, spin-polarised) on 4 vCPUs (AMD EPYC).", "r²SCAN relaxation (12 atoms, 98 k-points, 4 steps): 9 s on 4 vCPUs (AMD EPYC).", "r²SCAN single point with band energies, 2 runs (12 atoms, 98 k-points): 7 s (bands at 3 k-points) and 12 s (bands at 66 k-points) on 4 vCPUs (AMD EPYC).", "Together these used 4.2 vCPU-minutes."]}}